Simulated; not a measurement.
{"formula": "Ge", "crystal": "Ge", "space_group": "Fd-3m", "property": "how much a point defect lowers the lattice thermal conductivity", "of": {"defect": "Li on Ge's site", "site": "8a (0.125, 0.125, 0.125)", "charge": -1, "unpaired_electrons": 2, "guest's_distance_from_that_site_in_r²SCAN_Å": 0.04, "masses_amu": {"Li": 6.9, "Ge": 72.6}, "1e20_per_cm3_as_percent_of_the_atoms": 0.23}, "series": ["Defects on Ge's site in Ge, at a charge of −1, as scatterers of heat", "Li on Ge's site in Ge, at each charge, as a scatterer of heat", "Li on Ge's site in different crystals, at a charge of −1, as a scatterer of heat"], "method": {"programs": "VASP 6.6.1 for the forces, phono3py 4.13 for three-phonon scattering and the Boltzmann equation, FourPhonon 1.3 for four-phonon scattering, and our own scripts for the sum over the three lowest branches, isotope scattering (by Tamura's formula), relaxations, force constants and T-matrix", "steps": ["The defect's spin and starting structure were taken from a separate search of ours in VASP, among several structures.", "It was relaxed in r²SCAN in supercells of 64 and 216 sites, and from r²SCAN's structure in HSE06 and in PBEsol in 64, each at that method's own lattice constants, in a uniform background charge, with its spin held. Since one k-point can distort a defect in the small supercell, r²SCAN relaxed it there with 4 symmetric ones, and the force that one alone then leaves was taken out of the other two methods' relaxations. Its distances and stretching constants are given for the large supercell in r²SCAN, and for the small one in the other two. ", "In each of those, force constants were calculated for the guest and its first neighbours, and for any far-moved or spin-bearing atoms and their neighbours, by moves of ±0.02 Å, with symmetry used for equivalent atoms. In r²SCAN's small supercell that was done for the nearest 17 atoms, out to about the second neighbours, and every method takes the outer ones' part from there. HSE06 and PBEsol take the change from the small supercell to the large one from r²SCAN. Further out, to about 11 Å, the change in the force constants comes from the defect's strain and the pure crystal's third-order constants.", "Each phonon's rate of scattering is the T-matrix's, which holds to all orders for one defect in an endless crystal (after Mingo and others, 2010). It's averaged over the defect's orientations, multiplied by the concentration, and added to the phonon's other rates. A rate that is given for a frequency is a weighted mean over the phonons within about 12% of it, each scaled to it as the fourth power (or within about 20% and as the square, for the pure crystal's). So near a sharp resonance it can be far from the rate at that very frequency. Mass and bonds interfere, so their separate parts don't add up to the whole. A resonance here is a frequency at which one scattering channel's phase shift rises through an odd multiple of π/2, where that channel scatters as strongly as it can. It may be sharp or very broad, and is counted only if the shift goes on by at least 0.1π before it falls back. The shifts are found with the crystal's spectrum smoothed over about 0.2% of its highest frequency, so a resonance that needs a sharper feature of that spectrum, such as a flat band's edge, isn't counted. In 200 tests on coarser grids of frequencies and wavevectors, 96% gave the same result within 3%. In the others the lowest resonance moved by up to 60%, or was found on only one grid.", "The pure crystal was relaxed in each method, at 0 K and with no thermal expansion. HSE06's was relaxed in r²SCAN with the hybrid's change in the forces and stress added, as found in a supercell of 64 atoms.", "Its harmonic force constants come from moving each atom by ±0.02 Å, in r²SCAN in a supercell of 216 atoms. HSE06's and PBEsol's are those, plus the method's own difference from r²SCAN in 64 atoms. Each supercell has one k-point, away from Γ, and a cutoff of 420 eV. The host's Ge has its d shell in the PAW core.", "Its third- and fourth-order constants were fitted to the forces in small, randomly shaken supercells, in r²SCAN and in PBEsol. HSE06 has no fit of its own. It takes r²SCAN's, with the third order multiplied by 1.01, the ratio of the two methods' cubic forces in one shaken supercell.", "The conductivity is the lattice's alone, with three-phonon, four-phonon and natural isotope scattering, and is a mean over directions unless one is named. Relaxation times were summed over a mesh of 29,791 wavevectors, except in the three lowest branches, which our own script summed over 6,000 distinct ones that crowd towards Γ. There the three- and four-phonon rates are interpolated, with the three-phonon ones near Γ calculated on meshes two and four times as fine. For longer waves than were calculated, both are taken to fall as the square of the frequency. What the full solution of the Boltzmann equation adds to the relaxation times' result was taken from a mesh of 9,261 wavevectors, and the tunnelling between branches was added."], "known_error": "This method missed our pass mark against measurements at 300 K. For 11 impurities that give few free carriers, r²SCAN's added thermal resistivity is typically off by a factor of 1.6, either way, where the mark was 1.5. The worst three are off by 2.5 to 3, and the conductivity itself typically by 22%. Of 21 pairs of their samples that differ clearly, 15 are in the right order. A twelfth impurity gave no result. It's much worse for dopants that give free carriers. For five in Si, 3C-SiC and GaN, the measured added resistivity is typically four times r²SCAN's, and can be far more, probably because the carriers' own scattering is left out. So these values aren't those of a crystal with that many free carriers. The change in the force constants is cut off beyond the nearest atoms, in every method alike. Against r²SCAN's own forces for a frozen sound wave, on ten dopants, that put the bonds' part of the scattering off by about 10% in the middle of the acoustic band, and by a typical factor of 1.5 (2.7 at worst) at the lowest frequencies tested, either way. Against published calculations of 12 defects, r²SCAN's added resistivity is within 40% for nine. For three shallow dopants it's about two to four times smaller than theirs, which we haven't explained."}, "results": {"r²SCAN": {"mean_conductivity_at_300_K_without_free_carriers_W_per_m_K": {"pure": 57.9, "1e17 per cm³": 57.7, "1e18 per cm³": 55.6, "1e19 per cm³": 44.8, "1e20 per cm³": 22.2, "1e21 per cm³": 6.7}, "defects_per_cm3_that_lower_it_by": {"a tenth": 3e+18, "half": 5.2e+19}, "with_1e20_defects_per_cm3": {"fall_at_300_K_percent": 62, "added_thermal_resistivity_at_300_K_m_K_per_kW": 28, "conductivity_at_300_K_with_part_of_the_scattering_W_per_m_K": {"the change of mass alone": 48.7, "the change of the bonds alone": 20.9}, "other_conductivities_W_per_m_K": {"at 200 K": {"pure": 90.7, "with_defects": 28.4}, "at 400 K": {"pure": 42.4, "with_defects": 18.5}, "at 600 K": {"pure": 27.0, "with_defects": 14.1}, "with boundaries that limit free paths to 20 nm, at 300 K": {"pure": 8.64, "with_defects": 5.87}, "with boundaries that limit free paths to 100 nm, at 300 K": {"pure": 19.9, "with_defects": 9.45}, "with boundaries that limit free paths to 1000 nm, at 300 K": {"pure": 37.5, "with_defects": 13.4}}, "below_which_half_of_the_heat_is_carried_by_relaxation_times_at_300_K": {"frequency_THz": {"pure": 1.7}, "free_path_nm": {"pure": 270}}, "mean_scattering_rates_of_phonons_at_300_K_per_ns": {"0.5 THz": {"by_the_defects": 0.28, "by_their_mass_alone": 0.0086, "by_their_bonds_alone": 0.28, "in_the_pure_crystal": 0.72}, "1 THz": {"by_the_defects": 7.5, "by_their_mass_alone": 0.14, "by_their_bonds_alone": 22, "in_the_pure_crystal": 3.2}, "1.5 THz": {"by_the_defects": 160, "by_their_mass_alone": 0.77, "by_their_bonds_alone": 91, "in_the_pure_crystal": 8.7}, "2 THz": {"by_the_defects": 110, "by_their_mass_alone": 4.4, "by_their_bonds_alone": 110, "in_the_pure_crystal": 21}, "3 THz": {"by_the_defects": 86, "by_their_mass_alone": 29, "by_their_bonds_alone": 88, "in_the_pure_crystal": 58}, "4 THz": {"by_the_defects": 140, "by_their_mass_alone": 46, "by_their_bonds_alone": 170, "in_the_pure_crystal": 55}}}, "lowest_resonance": {"frequency_THz": 1.4}, "the_guest's_neighbours": [{"to": "1 Ge", "distance_Å": 2.36, "stretching_constant_eV_per_Å2": 4.5}, {"to": "3 Ge", "distance_Å": 2.43, "stretching_constant_eV_per_Å2": 3.0}], "Ge's_neighbours_in_the_pure_crystal": [{"to": "4 Ge", "distance_Å": 2.46, "stretching_constant_eV_per_Å2": 6.8}], "principal_stiffnesses_against_moving_that_atom_alone_eV_per_Å2": {"Li": [4.1, 4.1, 5.5], "Ge in the pure crystal": [11.7, 11.7, 11.7]}}, "HSE06": {"mean_conductivity_at_300_K_without_free_carriers_W_per_m_K": {"pure": 63.6, "1e17 per cm³": 63.2, "1e18 per cm³": 60.1, "1e19 per cm³": 47.0, "1e20 per cm³": 22.3, "1e21 per cm³": 6.51}, "defects_per_cm3_that_lower_it_by": {"a tenth": 2.2e+18, "half": 4.2e+19}, "with_1e20_defects_per_cm3": {"fall_at_300_K_percent": 65, "added_thermal_resistivity_at_300_K_m_K_per_kW": 29, "conductivity_at_300_K_with_part_of_the_scattering_W_per_m_K": {"the change of mass alone": 53.4, "the change of the bonds alone": 21.2}, "other_conductivities_W_per_m_K": {"at 200 K": {"pure": 99.6, "with_defects": 28.1}, "at 400 K": {"pure": 46.5, "with_defects": 18.7}, "at 600 K": {"pure": 29.7, "with_defects": 14.4}, "with boundaries that limit free paths to 20 nm, at 300 K": {"pure": 8.86, "with_defects": 6.04}, "with boundaries that limit free paths to 100 nm, at 300 K": {"pure": 20.7, "with_defects": 9.75}, "with boundaries that limit free paths to 1000 nm, at 300 K": {"pure": 39.8, "with_defects": 13.4}}, "below_which_half_of_the_heat_is_carried_by_relaxation_times_at_300_K": {"frequency_THz": {"pure": 1.7}, "free_path_nm": {"pure": 320}}, "mean_scattering_rates_of_phonons_at_300_K_per_ns": {"0.5 THz": {"by_the_defects": 0.32, "by_their_mass_alone": 0.0083, "by_their_bonds_alone": 0.35, "in_the_pure_crystal": 0.64}, "1 THz": {"by_the_defects": 25, "by_their_mass_alone": 0.13, "by_their_bonds_alone": 230, "in_the_pure_crystal": 2.8}, "1.5 THz": {"by_the_defects": 60, "by_their_mass_alone": 0.73, "by_their_bonds_alone": 79, "in_the_pure_crystal": 8.0}, "2 THz": {"by_the_defects": 110, "by_their_mass_alone": 4.1, "by_their_bonds_alone": 110, "in_the_pure_crystal": 18}, "3 THz": {"by_the_defects": 85, "by_their_mass_alone": 29, "by_their_bonds_alone": 87, "in_the_pure_crystal": 58}, "4 THz": {"by_the_defects": 130, "by_their_mass_alone": 56, "by_their_bonds_alone": 180, "in_the_pure_crystal": 53}}}, "lowest_resonance": {"frequency_THz": 1.2}, "the_guest's_neighbours": [{"to": "1 Ge", "distance_Å": 2.4, "stretching_constant_eV_per_Å2": 4.1}, {"to": "3 Ge", "distance_Å": 2.43, "stretching_constant_eV_per_Å2": 3.2}], "Ge's_neighbours_in_the_pure_crystal": [{"to": "4 Ge", "distance_Å": 2.46, "stretching_constant_eV_per_Å2": 7.2}], "principal_stiffnesses_against_moving_that_atom_alone_eV_per_Å2": {"Li": [3.8, 3.8, 5.7], "Ge in the pure crystal": [12.1, 12.1, 12.1]}}, "PBEsol": {"mean_conductivity_at_300_K_without_free_carriers_W_per_m_K": {"pure": 48.4, "1e17 per cm³": 48.1, "1e18 per cm³": 46.0, "1e19 per cm³": 36.1, "1e20 per cm³": 17.6, "1e21 per cm³": 5.25}, "defects_per_cm3_that_lower_it_by": {"a tenth": 2.4e+18, "half": 4.5e+19}, "with_1e20_defects_per_cm3": {"fall_at_300_K_percent": 64, "added_thermal_resistivity_at_300_K_m_K_per_kW": 36, "conductivity_at_300_K_with_part_of_the_scattering_W_per_m_K": {"the change of mass alone": 42.0, "the change of the bonds alone": 16.7}, "other_conductivities_W_per_m_K": {"at 200 K": {"pure": 77.1, "with_defects": 22.5}, "at 400 K": {"pure": 35.0, "with_defects": 14.6}, "at 600 K": {"pure": 21.8, "with_defects": 11.0}, "with boundaries that limit free paths to 20 nm, at 300 K": {"pure": 7.3, "with_defects": 4.9}, "with boundaries that limit free paths to 100 nm, at 300 K": {"pure": 16.0, "with_defects": 7.55}, "with boundaries that limit free paths to 1000 nm, at 300 K": {"pure": 30.3, "with_defects": 10.5}}, "below_which_half_of_the_heat_is_carried_by_relaxation_times_at_300_K": {"frequency_THz": {"pure": 1.4}, "free_path_nm": {"pure": 370}}, "mean_scattering_rates_of_phonons_at_300_K_per_ns": {"0.5 THz": {"by_the_defects": 0.55, "by_their_mass_alone": 0.011, "by_their_bonds_alone": 0.57, "in_the_pure_crystal": 0.77}, "1 THz": {"by_the_defects": 26, "by_their_mass_alone": 0.18, "by_their_bonds_alone": 230, "in_the_pure_crystal": 3.5}, "1.5 THz": {"by_the_defects": 170, "by_their_mass_alone": 1.2, "by_their_bonds_alone": 130, "in_the_pure_crystal": 12}, "2 THz": {"by_the_defects": 94, "by_their_mass_alone": 6.5, "by_their_bonds_alone": 92, "in_the_pure_crystal": 34}, "3 THz": {"by_the_defects": 87, "by_their_mass_alone": 34, "by_their_bonds_alone": 87, "in_the_pure_crystal": 80}, "4 THz": {"by_the_defects": 140, "by_their_mass_alone": 9.8, "by_their_bonds_alone": 160, "in_the_pure_crystal": 99}}}, "lowest_resonance": {"frequency_THz": 1.2}, "the_guest's_neighbours": [{"to": "3 Ge", "distance_Å": 2.37, "stretching_constant_eV_per_Å2": 3.7}, {"to": "1 Ge", "distance_Å": 2.41, "stretching_constant_eV_per_Å2": 3.8}], "Ge's_neighbours_in_the_pure_crystal": [{"to": "4 Ge", "distance_Å": 2.47, "stretching_constant_eV_per_Å2": 6.6}], "principal_stiffnesses_against_moving_that_atom_alone_eV_per_Å2": {"Li": [4.6, 4.6, 5.1], "Ge in the pure crystal": [10.9, 10.9, 10.9]}}}, "agreement": "At 300 K, 1e20 of these defects per cm³ lower the mean conductivity by 62% in r²SCAN, 65% in HSE06 and 64% in PBEsol. So the methods roughly agree on the added resistivity, whose largest value is 1.31 times the smallest. Beside that of the Ge that it replaces, the guest's mean stiffness is 61% lower in r²SCAN, 63% lower in HSE06 and 56% lower in PBEsol. In every method the change of the bonds alone scatters more than that of mass. The lowest resonance is at 1.4 THz in r²SCAN, 1.2 THz in HSE06 and 1.2 THz in PBEsol.", "structure": {"host": {"cell_in_Å": {"r²SCAN": {"a": 5.68}, "HSE06": {"a": 5.675}, "PBEsol": {"a": 5.701}}, "sites_in_r²SCAN": [["Ge", "8a", 0.125, 0.125, 0.125]], "origin_choice": 2, "starting_structure": "a measured one from the Crystallography Open Database"}, "the_guest's_place_in_r²SCAN_as_fractions_of_the_cell": [0.129, 0.121, 0.121], "nearby_atoms_in_r²SCAN_in_Å_from_the_guest_with_x_along_a_and_y_in_the_plane_of_a_and_b": [["Li", 0.0, 0.0, 0.0], ["Ge", -1.36, 1.36, 1.36], ["Ge", 1.4, -1.4, 1.42], ["Ge", 1.4, 1.42, -1.4], ["Ge", -1.42, -1.4, -1.4], ["Ge", -0.05, -2.82, -2.82], ["Ge", 2.82, 0.05, -2.82], ["Ge", 2.82, -2.82, 0.05], ["Ge", -2.85, -2.81, 0.0], ["Ge", 2.8, 2.85, 0.0], ["Ge", 0.0, 2.85, -2.8], ["Ge", -2.85, 0.0, -2.81], ["Ge", 0.0, -2.8, 2.85], ["Ge", 2.8, 0.0, 2.85], ["Ge", -0.09, 2.85, 2.85], ["Ge", -2.84, 0.09, 2.84], ["Ge", -2.85, 2.85, 0.08]]}, "notes": {"on all the methods": ["These values are for this defect alone, spread at random, with no clusters or precipitates. The higher concentrations may be far more than the crystal can dissolve.", "A charged defect comes with free carriers or with other defects that balance its charge, and their own scattering is left out, as is any heat that carriers conduct. For a shallow dopant, the free carriers can scatter more than the dopant does.", "Scattering by the defect's spin, or by its hopping between equivalent distortions, is left out.", "Spin–orbit coupling is left out.", "In r²SCAN, the added resistivity at 1e20 per cm³ changes by 2.6% without the finest mesh of wavevectors, by relaxation times, and by 13% if the second neighbours' own force constants come from the strain alone.", "The pure crystal's band gap closes, or nearly so, at Γ in PBEsol. The supercells' k-points avoid Γ, and have a gap.", "The pure crystal's own force constants and scattering rates were calculated once beforehand, in 178 core-hours, which the runs below leave out.", "VASP prints its BRMIX warning once in a charged cell's first, rough run, since that starts from neutral atoms' density. That one is harmless."], "on r²SCAN": ["The guest is held so loosely that it would move by 0.17 Å (root mean square) along its softest direction at 300 K, against 0.08 Å in the pure crystal. Harmonic force constants describe that poorly, so these values are rough."], "on HSE06": ["The guest is held so loosely that it would move by 0.20 Å (root mean square) along its softest direction at 300 K, against 0.08 Å in the pure crystal. Harmonic force constants describe that poorly, so these values are rough."], "on PBEsol": ["The guest is held so loosely that it would move by 0.19 Å (root mean square) along its softest direction at 300 K, against 0.09 Å in the pure crystal. Harmonic force constants describe that poorly, so these values are rough."]}, "run_times": ["r²SCAN relaxation in VASP, 3 runs (64 to 216 atoms): 848 to 1,545 s each on 32 vCPUs (AMD EPYC, Intel Xeon).", "r²SCAN relaxation in VASP (64 atoms): 135 s on 16 vCPUs (AMD EPYC).", "r²SCAN force constants in VASP, 2 runs (64 atoms): 512 to 1,374 s each on 16 vCPUs (AMD EPYC).", "the change in the force constants, and the supercell's stability, 4 runs: 1 to 2 s each on 4 vCPUs (AMD EPYC).", "r²SCAN force constants in VASP, 3 runs (216 atoms): 2,311 to 3,386 s each on 32 vCPUs (AMD EPYC, Intel Xeon).", "the T-matrix, and the Boltzmann equation in phono3py, 3 runs: 301 to 525 s each on 16 vCPUs (AMD EPYC, Intel Xeon).", "the scattering's phase shifts, for any resonances, 3 runs: 77 to 92 s each on 16 vCPUs (Intel Xeon).", "HSE06 relaxation in VASP (64 atoms): 1,049 s on 16 vCPUs (Intel Xeon).", "HSE06 single point, with the orbitals' phases, in VASP (64 atoms): 413 s on 16 vCPUs (AMD EPYC).", "HSE06 force constants in VASP, 3 runs (64 atoms): 1,355 to 1,697 s each on 16 vCPUs (AMD EPYC, Intel Xeon).", "PBEsol relaxation in VASP (64 atoms): 234 s on 16 vCPUs (AMD EPYC).", "PBEsol force constants in VASP (64 atoms): 436 s on 16 vCPUs (AMD EPYC)."]}